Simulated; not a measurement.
{"formula": "C7H7N5", "space_group": "P2_1/c", "property": "orbital make-up of the electronic states", "method": {"name": "r²SCAN+rVV10, with Löwdin's projections of the states", "program": "our DFT code", "known_error": "In our tests on 61 crystals, our DFT code and VASP agreed within 0.05 eV on a centre and 1 point on a share nine times in ten, but another choice of orbitals often changes a share by 10 to 60% of itself, and typically moves a centre by 0.1 eV, or by 0.3 for an early metal's d and 0.7 for a metal's p."}, "notes": ["Our DFT code projects the states on free atoms' orbitals, made orthogonal by Löwdin's method, and our own script averages over energy, so counts and shares are approximate.", "A shell's centre is the mean energy of the middle 80% of its filled states, over all its element's atoms, and its marks are the means around their 10% and 90% points. Its count includes its share of the bonds, so a formally empty shell has one too.", "Energies are from the valence-band top, and states are counted down to −12 eV. A shell may have gaps between its marks, so its centre is a mean and needn't be a level. Weight in a distant band can pull a mark far out, and the centre too.", "The shares of the highest filled and the lowest empty state are means over any states that are degenerate with them. Those within 0.3 eV can differ, since a flatter band nearby can outweigh that state.", "The rest of the states lies in shells that aren't named, such as most elements' outer s, or in no orbital, as between the atoms.", "The remaining notes are on the crystal's structure and ground state.", "In a crystal of molecules, the gap in r²SCAN+rVV10 was typically 35 to 45% narrower than by G₀W₀ in our tests."], "caution": "Some of these results are doubtful; see the notes after them.", "structure": {"cell": {"a": 7.129, "b": 7.827, "c": 14.669, "beta": 117.27}, "sites": [["C", "4e", 0.0417, 0.1139, 0.135], ["C", "4e", 0.1067, 0.6459, 0.9132], ["C", "4e", 0.2236, 0.5036, 0.9789], ["C", "4e", 0.3091, 0.5155, 0.0854], ["C", "4e", 0.354, 0.2313, 0.9909], ["C", "4e", 0.421, 0.1218, 0.645], ["C", "4e", 0.4461, 0.233, 0.0972], ["H", "4e", 0.0919, 0.6054, 0.5749], ["H", "4e", 0.1269, 0.1658, 0.2944], ["H", "4e", 0.1324, 0.611, 0.7016], ["H", "4e", 0.2869, 0.6315, 0.1195], ["H", "4e", 0.3667, 0.1196, 0.95], ["H", "4e", 0.489, 0.1148, 0.7278], ["H", "4e", 0.467, 0.6229, 0.3591], ["N", "4e", 0.036, 0.643, 0.8125], ["N", "4e", 0.0603, 0.2027, 0.2176], ["N", "4e", 0.0637, 0.7069, 0.4496], ["N", "4e", 0.1281, 0.542, 0.642], ["N", "4e", 0.2451, 0.1378, 0.4325]], "relaxed_in": "r²SCAN+rVV10", "starting_structure": "a measured one from the Crystallography Open Database"}, "values": {"filled_shells": {"C 2p": {"electrons_per_atom": 2.5, "centre_eV": -5.43, "lower_mark_eV": -9.7, "upper_mark_eV": -1.8}, "H 1s": {"electrons_per_atom": 0.6, "centre_eV": -6.93, "lower_mark_eV": -10.5, "upper_mark_eV": -3.9}, "N 2p": {"electrons_per_atom": 3.7, "centre_eV": -4.75, "lower_mark_eV": -9.9, "upper_mark_eV": -1.0}}, "shares_within_0.3_eV_of_the_valence_band_top_percent": {"N 2p": 74, "C 2p": 23, "the rest": 2}, "shares_within_0.3_eV_of_the_conduction_band_bottom_percent": {"C 2p": 53, "N 2p": 41, "the rest": 5}, "shares_of_the_highest_filled_state_percent": {"N 2p": 73, "C 2p": 25, "the rest": 2}, "shares_of_the_lowest_empty_state_percent": {"C 2p": 52, "N 2p": 42, "the rest": 6}}, "ground_state": {"method": "r²SCAN+rVV10", "program": "our DFT code", "energy_above_hull_meV_per_atom": 174, "magnetic_order": "none"}, "notes_on_the_results": {"notes": ["What a shell has below the lowest energy that is counted, as in the 2s bands of N, O and F, is left out, so its count can be short. That limit may run through a band here, so the marks and centres of H 1s may depend on it.", "The remaining notes are on the crystal's structure and ground state.", "Its volume ends 6% smaller than in the measured structure from which it began. The calculation leaves out thermal and zero-point expansion."]}, "run_times": {"this_property": ["Our DFT code, r²SCAN+rVV10 single point with density of states (76 atoms, 48 k-points, 280-point k-mesh for the density of states): 2.6 min on 16 vCPUs (AMD EPYC)."]}}